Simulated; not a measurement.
{"formula": "Ba4SrSn5O15", "space_group": "P4/mmm", "property": "refractive index and optical absorption", "method": {"name": "r²SCAN by independent particles, moved to HSE06's gap, without excitons, local fields, phonons or spin–orbit coupling", "program": "dft", "known_error": "In our tests on 54 crystals with direct gaps over 1.2 eV, it missed the refractive index measured below the gap by 3% on average, while Abbe numbers were about a quarter too high, and absorption near the edge was often only half the measured."}, "notes": ["The onsets share the error of HSE06's gap. In our tests on 31 oxides and halides of Zn, Cd, Ga, In, Ge, Sn or Sb, HSE06's gap was nearly always narrower than the measured one, by 0.55 eV on average.", "The remaining notes are on the crystal's structure and ground state.", "The gap of an oxide of Zn, Cd, In or tetravalent Sn in r²SCAN is often half the real one."], "structure": {"cell": {"a": 4.117, "c": 20.585}, "sites": [["Ba", "2g", 0, 0, 0.1979], ["Ba", "2g", 0, 0, 0.3994], ["Sr", "1a", 0, 0, 0], ["Sn", "1d", 0.5, 0.5, 0.5], ["Sn", "2h", 0.5, 0.5, 0.098], ["Sn", "2h", 0.5, 0.5, 0.2989], ["O", "1c", 0.5, 0.5, 0], ["O", "2e", 0, 0.5, 0.5], ["O", "2h", 0.5, 0.5, 0.1985], ["O", "2h", 0.5, 0.5, 0.3995], ["O", "4i", 0, 0.5, 0.0963], ["O", "4i", 0, 0.5, 0.2988]], "relaxed_in": "r²SCAN", "starting_structure": "a calculated one from the Materials Project"}, "values": {"refractive_index_at_long_wavelengths": 1.98, "electronic_permittivity": 3.92, "refractive_index_at_589_nm": 2.03, "birefringence_at_long_wavelengths": 0.0, "birefringence_at_589_nm": 0.0, "abbe_number": 24, "onset_of_direct_absorption_at_1_per_μm_eV": 3.16, "onset_above_band_gap_eV": 0.6, "onset_of_direct_absorption_at_10_per_μm_eV": 5.47, "direct_absorption_at_589_nm_per_μm": 0, "efficiency_of_an_ideal_solar_cell_0.5_μm_thick_by_direct_absorption_percent": 2.3}, "ground_state": {"method": "r²SCAN", "program": "dft", "energy_above_hull_meV_per_atom": 7, "magnetic_order": "none"}, "notes_on_the_results": {"notes": ["Every transition is moved up by 0.92 eV, which makes the least direct gap 3.14 eV, as in HSE06. The band gap in HSE06 is 2.56 eV, and without phonons nothing is absorbed between the two.", "The transition across r²SCAN's least direct gap, at Γ, is allowed: its Kane energy 2|p|²/m is 5.85 eV, as a mean over polarisations (5.8 across c and 5.9 along c). That is summed over the 3 transitions within about 0.03 eV of the lowest.", "The polarisations' onsets lie close together: their spread, from where one reaches 1 per μm to where all do, is 0.01 eV.", "Up to 10 eV, the mean ε₂, smoothed, has a peak of 5.6 at 9.0 eV.", "Sunlight (AM1.5G) offers 5.5 mA/cm² above the band gap of 2.56 eV, of which a film 500 nm thick on a mirror, with no reflection at its front, absorbs 1.1 by direct transitions. With only the radiative loss of a perfect absorber with that gap, a film's efficiency would be 2.3%."]}, "run_times": {"this_property": ["HSE06 single point with band energies (25 atoms, 36 k-points, bands at 3 k-points): 59 s on 16 vCPUs (AMD EPYC).", "r²SCAN single point with independent-particle optics, 2 runs (25 atoms, 50 k-points): 33 s (1 k-point for the optics, 61 empty bands) and 15 min (100 empty bands) on 4 vCPUs (AMD EPYC).", "Together these used 79 vCPU-minutes."]}}